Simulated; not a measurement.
{"formula": "SrCaNi2In4", "space_group": "Amm2", "property": "optical response and colour of a metal", "method": {"name": "r²SCAN", "program": "dft", "known_error": "In our tests on 21 metals, its reflectance near 633 nm missed the measured one by 4 percentage points in the median, but by 19 to 28 in copper, TiN and AuAl₂, and in an earlier test by 38 in VN."}, "notes": ["The spectrum is that of independent particles, without local fields or spin–orbit coupling. The free electrons' damping isn't calculated, but taken as 0.1 eV. The transitions between bands are smeared by 0.1 eV, and their lifetimes, which would smooth peaks and dips, are left out.", "A reflectance is a flat surface's at normal incidence, and the colour is that of its mirror reflection in daylight. They and ε are means over polarisations. The film is free-standing and has that mean ε, and the sunlight is AM1.5G. The sphere is far smaller than the wavelength, and a value for a range is a mean over photon energy. The dip is the lowest clear local minimum from 390 to 750 nm, and its place is only rough.", "The lowest plasmon is taken as the first energy at which ε₁ rises through zero with an ε₂ under 2, or under 5 if that zero is sharp. The strongest peak of energy loss can lie far higher. Over 8 eV ε₁ often grazes zero, so the plasmon can be many eV wide, and another zero could have counted. Its energy hasn't been tested against measurement."], "values": {"unscreened_plasma_energy_of_free_electrons_eV": 4.19, "least_unscreened_plasma_energy_over_polarisations_eV": 3.38, "polarisation_of_plasmon_and_onset": "along a", "lowest_plasmon_eV": 11.57, "interband_onset_eV": null, "reflectance_percent": {"450 nm": 53, "550 nm": 51, "633 nm": 48, "650 nm": 48}, "permittivity_at_633_nm": {"ε1": 0.61, "ε2": 17}, "dip_in_reflectance": {"wavelength_nm": 650, "reflectance_percent": 48}, "interband_ε2": {"0.5 eV": 47, "0.75 eV": 38, "1 eV": 31, "1.25 eV": 20, "1.5 eV": 17, "2 eV": 17, "3 eV": 14, "5 eV": 5.6}, "colour_CIELAB": {"L*": 76, "a*": 0, "b*": -2, "C*": 3}, "sunlight_absorbed_by_an_opaque_piece_percent": 42, "daylight_through_a_10_nm_film_percent": 27, "width_of_hyperbolic_range_eV": 0.0, "absorption_of_a_small_sphere_in_water_um2_per_um3": {"400 to 700 nm": 17, "700 to 1350 nm": 7.1}, "mean_interband_ε2_from_800_to_2500_nm": 29}, "structure": {"cell": {"a": 7.631, "b": 4.356, "c": 10.75}, "sites": [["Sr", "2a", 0, 0, 0], ["Ca", "2b", 0.5, 0, 0.1122], ["Ni", "2a", 0, 0, 0.277], ["Ni", "2b", 0.5, 0, 0.8368], ["In", "4c", 0.2002, 0, 0.7122], ["In", "4c", 0.3077, 0, 0.3989]], "relaxed_in": "r²SCAN", "starting_structure": "a calculated one from the Open Quantum Materials Database"}, "ground_state": {"method": "r²SCAN", "program": "dft", "energy_above_hull_meV_per_atom": 35, "magnetic_order": "none"}, "notes_on_the_results": {"notes": ["The free electrons' plasma energy is 4.19 eV (4.8 along a, 4.2 along b and 3.4 along c). The plasmon is given for light polarised along a, where the crystal conducts best. That polarisation's ε₁ first rises through zero at 1.93 eV, but with an ε₂ of 11 that is too damped to count as a plasmon. The lowest zero that is sharp, or has little loss, is the plasmon at 11.57 eV.", "For light polarised along a, the ε₂ of the transitions between bands is already over 1 at 0.3 eV, the lowest energy that is looked at, so no onset is given. A clear window, in which it stays under 1 just above the plasmon, is looked for only where the plasmon lies under 5 eV.", "At 633 nm, by axis, ε is 0.39 + 11i along a, 3.9 + 13i along b and −2.4 + 27i along c. Depending on the polarisation, it reflects 43% along a, 42% along b and 60% along c, a contrast of 18 points.", "The absorption of a small sphere of it in water has no strong, clear peak between 0.5 and 5 eV, but rises to 97 μm² per μm³ by 5 eV. The sphere's plasmon needs ε₁ near −3.5 and a small ε₂.", "From 1.22 eV to 2.82 eV, ε₁ is negative for one polarisation and positive for another, and that is the widest of several such stretches. But to count as hyperbolic it has to be larger in size than ε₂ in both, and no such range is 0.05 eV wide. Within that stretch it comes nearest at 2.32 eV, where ε is 5.2 + 13i along a, −0.26 + 17i along b and −7.0 + 17i along c."]}, "run_times": {"this_property": ["r²SCAN single point with independent-particle optics (8 atoms, 320 k-points, 80-point k-mesh for the optics, 127 bands, k·p interpolation between the k-points): 96 s on 4 vCPUs (AMD EPYC)."]}}